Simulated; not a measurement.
{"reaction": "SeCl(OEt) → SeCl + OEt", "what": "Loss of OEt from chloro(ethoxo)selenium as a radical, in the gas", "ligands": {"OEt": "ethoxo"}, "about": "Each species is calculated as one uncharged molecule in vacuum, in its lowest form found, whatever its form in a real solid, liquid or vapour. Molecules are chosen to fill series, and some have never been made.", "series": ["Loss of OEt from MCl(OEt) as a radical, in the gas", "Loss of X from SeClX as a radical, in the gas", "Loss of OEt from Se(OEt)Z as a radical, in the gas"], "method": {"program": "The DFT code, in Gaussian basis sets, with all electrons and scalar relativity (X2C).", "structures": "Shapes, conformers and spins were searched with the learned potential OrbMol-v2. The lowest few of each spin were then relaxed in PBE0-D3(BJ), which also gave the harmonic vibrations. That used x2c-TZVPPall on C and H, and the energies' basis on other atoms.", "energies": "Single points on those structures, each with a search for lower electronic states, in x2c-TZVPPall (quadruple zeta from K on) with added diffuse functions, and with no counterpoise correction. Open shells are unrestricted, and so is a singlet where that lowers it. Each species has the spin that is lowest in ωB97M-V, which is the main method. ωB97M(2) is a double hybrid.", "CCSD(T)": "On restricted Hartree–Fock orbitals, in x2c-TZVPPall, plus MP2's change on going to x2c-QZVPPall with added diffuse functions. Hf to Hg instead have cc-pwCVTZ-PP and cc-pwCVQZ-PP, with core potentials. The valence is correlated, with any shells just under it, and the rest is frozen. It isn't extrapolated to a complete basis.", "thermal_terms": "An ideal gas at 1 bar, of rigid rotors with PBE0-D3(BJ)'s unscaled harmonic vibrations. The entropy of modes under about 100 cm⁻¹ is damped by Grimme's formula. Only one conformer counts, so entropies and free energies of floppy molecules are rough. All the methods share these terms, and the spin–orbit shift.", "charges_and_bond_orders": "Intrinsic charges and spin populations come from the DFT code's own form of intrinsic atomic orbitals, and bond orders are Wiberg–Mayer indices in similar orbitals.", "spin_orbit_coupling": "Only degenerate radicals' first-order lowering is counted, from their PBE0 orbitals, or for a free atom from the DFT code's built-in PBE atom."}, "check_against_measurements": "This reaction counts as unchecked, as the check had too few cases like it. On 36 measured main-group bond enthalpies (nearly all to H, halogens or alkyls, and none of them to Ga or In), ωB97M-V is off by a mean of 10 kJ/mol (3.1%), and passes the marks that were set beforehand.", "check_of_the_search": "Of 139 random reactions that were searched again, with 2.5 times the effort and other random starts, 0 of 263 species and 2 of 32 saddles came out over 4 kJ/mol lower. The largest fall in a barrier was 41 kJ/mol (13%). The reaction enthalpies moved by a mean of 0.1 kJ/mol (0.04%). That leaves out 1 whose repeat hadn't ended.", "products_less_reactants": {"enthalpy_at_298_K_kJ_per_mol": {"ωB97M-V": 223.4, "PBE0-D3(BJ)": 217.2, "r²SCAN-D4": 215.2, "ωB97M(2)": 238.6, "CCSD(T)": 235.0}, "agreement": "The 5 values agree on its sign. They span 23 kJ/mol, or 10% of ωB97M-V's.", "its_parts_kJ_per_mol": {"ωB97M-V electronic energy": 247.3, "spin–orbit shift": -10.5, "PBE0-D3(BJ) zero-point energy": -16.4, "heating to 298 K": 2.9}, "PBE0-D3(BJ)_entropy_at_298_K_J_per_mol_K": 165, "ωB97M-V_Gibbs_energy_at_1_bar_kJ_per_mol": {"298 K": 174, "500 K": 140, "700 K": 105}, "D3(BJ)_dispersion's_part_of_PBE0's_value_kJ_per_mol": 8.1}, "the_broken_bond_in_PBE0-D3(BJ)": {"ligand": "OEt", "distances_Å": {"Se–O": 1.761}, "bond_order": 0.93, "relaxed_force_constant_N_per_m": 379, "ligand's_intrinsic_charge_e": -0.29, "ligand's_Bader_charge_e": -0.44, "electronic_energy_to_part_the_unrelaxed_fragments_kJ_per_mol": 255, "their_relaxation_afterwards_kJ_per_mol": {"the rest": -2, "the ligand": -12}}, "ceilings_on_the_rate": {"method": "A rough ceiling, as no path was searched: the equilibrium constant, times the rate at which the two products would rejoin if every collision of hard spheres 5 Å across did so, and at most kT/h. A barrier to rejoining, a change of spin or the need to line up makes the real rate lower, perhaps by powers of ten. It's the forward rate alone, in the high-pressure limit, so a small molecule at a reactor's pressure can be far slower, and a surface far faster. The rates aren't checked against measurements, and an error of 10 kJ/mol changes one 8-fold at 300 °C. The methods share their entropies, whose error can be tenfold too, and isn't in the spread.", "200 °C": {"log10_of_the_rate_per_s": {"ωB97M-V": -6.1, "PBE0-D3(BJ)": -5.4, "r²SCAN-D4": -5.2, "ωB97M(2)": -7.8, "CCSD(T)": -7.4}, "spread_across_methods_in_powers_of_ten": 2.6, "in_ωB97M-V": {"set_by": "the products' parting", "ΔH_kJ_per_mol": 223, "log10_of_the_prefactor_of_exp(−ΔH/RT)_per_s": 18.5}}, "300 °C": {"log10_of_the_rate_per_s": {"ωB97M-V": -1.8, "PBE0-D3(BJ)": -1.2, "r²SCAN-D4": -1.1, "ωB97M(2)": -3.2, "CCSD(T)": -2.9}, "spread_across_methods_in_powers_of_ten": 2.1, "in_ωB97M-V": {"set_by": "the products' parting", "ΔH_kJ_per_mol": 223, "log10_of_the_prefactor_of_exp(−ΔH/RT)_per_s": 18.5}}, "400 °C": {"log10_of_the_rate_per_s": {"ωB97M-V": 1.2, "PBE0-D3(BJ)": 1.7, "r²SCAN-D4": 1.9, "ωB97M(2)": 0.0, "CCSD(T)": 0.3}, "spread_across_methods_in_powers_of_ten": 1.8, "in_ωB97M-V": {"set_by": "the products' parting", "ΔH_kJ_per_mol": 222, "log10_of_the_prefactor_of_exp(−ΔH/RT)_per_s": 18.5}}}, "species": [{"species": "SeCl(OEt)", "name": "chloro(ethoxo)selenium", "formula": "C2H5ClOSe", "spin": "singlet", "starts_relaxed": {"by the learned potential": 32, "by DFT, until clearly higher": 3}, "in_PBE0-D3(BJ)": {"bonds_to_the_centre": [{"ligand": "Cl", "count": 1, "distances_Å": {"Se–Cl": 2.17}, "bond_order": 0.9, "relaxed_force_constant_N_per_m": 232, "ligand's_intrinsic_charge_e": -0.25}, {"ligand": "OEt", "count": 1, "distances_Å": {"Se–O": 1.761}, "bond_order": 0.93, "relaxed_force_constant_N_per_m": 379, "ligand's_intrinsic_charge_e": -0.29}], "angles_degrees": {"Cl–Se–O": [101]}, "centre's_charge_e": {"intrinsic": 0.53, "Bader": 0.82}, "dipole_moment_D": 2.05, "highest_filled_level_eV": -6.63, "orbital_gap_eV": 4.68, "zero_point_energy_kJ_per_mol": 188.3, "entropy_at_298_K_J_per_mol_K": 360, "strongest_harmonic_infrared_bands_[cm⁻¹,km/mol]": [[404, 42], [709, 43], [914, 47], [1068, 106], [1414, 24]], "atoms_Å": "Se 0.000 0.000 0.000; Cl -0.131 0.805 -2.011; C 0.628 3.443 1.984; C 0.974 2.304 1.062; O -0.181 1.461 0.967; H 1.485 4.112 2.080; H -0.214 4.015 1.592; H 0.365 3.074 2.976; H 1.820 1.723 1.439; H 1.228 2.671 0.063"}}, {"species": "SeCl", "name": "selenium monochloride", "formula": "ClSe", "spin": "doublet", "⟨S²⟩_in_ωB97M-V": 0.753, "starts_relaxed": {"by the learned potential": 8, "by DFT, until clearly higher": 1}, "in_PBE0-D3(BJ)": {"bonds_to_the_centre": [{"ligand": "Cl", "count": 1, "distances_Å": {"Se–Cl": 2.117}, "bond_order": 1.16, "relaxed_force_constant_N_per_m": 298, "ligand's_intrinsic_charge_e": -0.13}], "centre's_charge_e": {"intrinsic": 0.13, "Bader": 0.3}, "centre's_intrinsic_spin_population": 0.89, "dipole_moment_D": 0.67, "highest_filled_level_eV": -6.81, "orbital_gap_eV": 2.36, "zero_point_energy_kJ_per_mol": 2.7, "entropy_at_298_K_J_per_mol_K": 245, "strongest_harmonic_infrared_bands_[cm⁻¹,km/mol]": [[455, 21]], "atoms_Å": "Se 0.000 0.000 0.000; Cl -0.009 -1.930 0.871"}}, {"species": "OEt", "name": "ethoxyl radical", "formula": "C2H5O", "smiles": "CC[O]", "spin": "doublet", "⟨S²⟩_in_ωB97M-V": 0.754}], "run_times": ["search over shapes, conformers and spins, with the learned potential OrbMol-v2, 3 runs (2 to 10 atoms): 10 to 38 s each on 4 vCPUs (AMD EPYC).", "PBE0-D3(BJ) relaxations and vibrations, in the DFT code, 3 runs (2 to 10 atoms): 38 to 121 s each on 4 vCPUs (AMD EPYC).", "single points in four functionals, with PBE0's charges and bond orders, in the DFT code, 3 runs (2 to 10 atoms): 31 to 138 s each on 4 vCPUs (AMD EPYC).", "CCSD(T) in a triple-zeta basis, and MP2 in a quadruple-zeta one, in the DFT code (10 atoms): 44 s on 16 vCPUs (AMD EPYC).", "CCSD(T) in a triple-zeta basis, and MP2 in a quadruple-zeta one, in the DFT code (2 atoms): 16 s on 4 vCPUs (AMD EPYC).", "CCSD(T) in a triple-zeta basis, and MP2 in a quadruple-zeta one, in the DFT code (8 atoms): 27 s on 8 vCPUs (AMD EPYC).", "PBE0-D3(BJ) single points of the two unrelaxed fragments, in the DFT code (2 atoms): 16 s on 4 vCPUs (AMD EPYC)."]}